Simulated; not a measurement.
{"formula": "Cs2KCeF6", "space_group": "Fm-3m", "property": "band gap and magnetic moments under pressure", "method": {"name": "r²SCAN+U (U = 1 eV on Ce), from cells of slightly less and more volume with the shape and atoms relaxed, at 0 K", "program": "dft", "known_error": "In our tests of r²SCAN on nine mostly stiff crystals without moments, the gap's dE/d ln V was on average 1.0 eV from the measured one and its dE/dP 7 meV per GPa, though a soft crystal's error per GPa can be many times that, and those tests say nothing of a magnet's slopes."}, "notes": ["The remaining notes are on the crystal's structure and ground state.", "In our tests on UO₂, CeO₂ and CeF₃, the gap in r²SCAN+U was about 1 to 3 eV too narrow (against the measured gaps in Chen and Kaltsoyannis, J. Phys. Chem. C 126, 11426, 2022; Lukens et al., Chemical Science, 2023; and Itoh et al., Journal of Luminescence, 2009).", "r²SCAN+U can choose the wrong magnetic order, or give one to a crystal that really has none."], "caution": "The crystal's structure or ground state is in some doubt; see the notes after the results.", "structure": {"cell": {"a": 9.658}, "sites": [["Cs", "8c", 0.25, 0.25, 0.25], ["K", "4a", 0, 0, 0], ["Ce", "4b", 0.5, 0.5, 0.5], ["F", "24e", 0.2633, 0, 0]], "relaxed_in": "r²SCAN+U (U = 1 eV on Ce)", "starting_structure": "a calculated one from the Materials Project"}, "values": {"gap_slope_with_pressure_meV_per_GPa": 50.5, "gap_slope_with_log_volume_eV": -1.59, "least_direct_gap_slope_with_log_volume_eV": -1.6, "log_moment_slope_with_log_volume": -0.01, "hydrostatic_bulk_modulus_GPa": 31.6}, "ground_state": {"method": "r²SCAN+U", "program": "dft", "energy_above_hull_meV_per_atom": 12, "band_gap_eV": 2.27, "magnetic_order": "ferromagnetic", "kind_of_order_is_decided_in_this_method": false}, "notes_on_the_results": {"notes": ["With 2% less and more volume (steps of 0.02 in ln V), and the shape and atoms relaxed, in the same magnetic order, the pressure changes by +0.67 and −0.59 GPa, which is a bulk modulus of 31.6 GPa.", "The r²SCAN+U gap changes by +31 meV when squeezed and by −33 meV when stretched, so dE/d ln V is −1.59 eV and dE/dP is 50.5 meV per GPa.", "The gap stays direct, so the least direct gap has nearly the same slope.", "The integral of the spin density's size, which is 0.11 μB per atom, changes by +0.01% when squeezed and by −0.02% when stretched, so d ln m/d ln V is −0.01. The net moment doesn't change.", "The remaining notes are on the crystal's structure and ground state.", "Another structure of this formula, one from Alexandria in space group P-1, lies 10 meV per atom below the crystal.", "The magnetic order is undecided, since the lowest states are too close to rank with confidence."]}, "run_times": {"this_property": ["r²SCAN+U relaxation in a fixed cell, 3 runs (10 atoms, 6×6×6 k-mesh, spin-polarised): from 16 s (1 step) to 40 s (4 steps) on 16 vCPUs (Intel Xeon), summing to 87 s.", "r²SCAN+U single point with band energies, 3 runs (10 atoms, 6×6×6 k-mesh, bands at 23 k-points, spin-polarised): 29 to 38 s each on 4 vCPUs (Intel Xeon), summing to 98 s.", "Together these used 30 vCPU-minutes."]}}